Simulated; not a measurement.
{"formula": "ThNp2F11", "space_group": "Ibam", "property": "Mössbauer parameters", "of": {"nucleus": "237Np"}, "method": {"name": "r²SCAN", "program": "dft", "known_error": "In our tests its isomer shifts missed 6 measured ones by 6 mm/s on average, of a range of 92."}, "notes": ["The parameters are for atoms at rest. They are calculated with harder PAW data than usual. Velocities are for the γ ray of 59.54 keV. They are calculated without the U, on the structure and in the magnetic order that r²SCAN+U gave. The coupling is eQVzz, for the ground level's tabulated quadrupole moment Q of +3886 mb (Stone, IAEA, INDC(NDS)-0833, 2021).", "The isomer shift is against NpAl₂, from the density at the nucleus by a straight line that is fitted to the measured shifts of 6 sites. So few sites, of which only one is in a metal, make the known error itself unsure. The one of Np(VI) was missed by 16 mm/s when it was left out of the fit. We haven't compared this nucleus's calculated couplings with measured ones.", "Spin–orbit coupling is left out, which can move the gradients at and beside Th and Np. In our tests it moved some heavy elements' by next to nothing, and Bi's in Bi₂Se₃ by over half.", "The gradients are those of the magnetic state, whose order, uneven filling of the orbitals or slight distortion can give a site a gradient or an asymmetry that the structure's symmetry forbids.", "The remaining notes are on the crystal's structure and ground state.", "The ground state's moments on neptunium are the spins alone, without the orbital moments that spin–orbit coupling brings. The real moments on neptunium, and their order, may be quite different, or they may vanish.", "r²SCAN+U can choose the wrong magnetic order, or give one to a crystal that really has none."], "caution": "The crystal's structure or ground state is in some doubt; see the notes after the results.", "values": {"sites": {"Np": {"isomer_shift_mm_per_s": 15, "quadrupole_coupling_mm_per_s": null}}}, "structure": {"cell": {"a": 8.412, "b": 10.736, "c": 11.338}, "sites": [["Th", "4a", 0, 0, 0.25], ["Np", "8j", 0.1411, 0.3197, 0], ["F", "4d", 0.5, 0, 0], ["F", "8j", 0.1309, 0.7162, 0], ["F", "16k", 0.0891, 0.171, 0.1413], ["F", "16k", 0.2163, 0.0681, 0.3631]], "relaxed_in": "r²SCAN+U (U = 1 eV on Np)", "starting_structure": "a calculated one from the Alexandria database"}, "ground_state": {"method": "r²SCAN+U", "program": "dft", "energy_above_hull_meV_per_atom": 64, "magnetic_order": "ferromagnetic", "kind_of_order_is_decided_in_this_method": false}, "notes_on_the_results": {"notes": ["At Np the calculation gives a quadrupole coupling eQVzz of +71.46 mm/s, from Vzz = +36.5 along c and η = 0.14, with Vzz in 10²¹ V/m².", "No quadrupole coupling is given as a value, since the f shell may be partly filled, and this calculation can't be relied on for which of its orbitals are filled.", "No hyperfine field is given, since at Np it usually comes mostly from the 5f electrons' orbital moment, which needs spin–orbit coupling.", "The remaining notes are on the crystal's structure and ground state.", "The magnetic order is undecided, since the lowest states are too close to rank with confidence.", "The electrons with a U may settle in several states, and this is the lowest that a search found in this cell.", "The ground state's Fermi level lies about 0.2 eV above a gap of about 1.0 eV, with 2 electrons between them for every 28 atoms, and about 0.1 eV below a gap of about 1.5 eV, with 2 holes between them for every 28 atoms.", "The crystal comes out as a metal with its U, which suits insulators: a U favours moments, and an order of charges or orbitals that would open a gap can be missed."]}, "run_times": {"this_property": ["r²SCAN single point (28 atoms, 3×3×3 k-mesh, spin-polarised): 74 s on 4 vCPUs (Intel Xeon).", "r²SCAN single point (28 atoms, 192 k-points, spin-polarised): 66 s on 16 vCPUs (AMD EPYC).", "r²SCAN single point with electric field gradients, 2 runs (28 atoms, spin-polarised, 800 eV cutoff): 3.2 min (96 k-points) and 5.2 min (6×6×6 k-mesh) on 16 vCPUs (Intel Xeon).", "Together these used 2.6 vCPU-hours."]}}